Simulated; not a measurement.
{"formula": "CsCaCl3", "space_group": "Pm-3m", "property": "relaxed structure and ground state", "method": {"name": "r²SCAN+D4", "program": "dft", "in_general": "The crystal is relaxed with density functional theory in a plane-wave PAW code, using r²SCAN+D4, with spin. That is r²SCAN, a meta-GGA functional, with the D4 correction for dispersion forces. DFT starts from a learned potential's guess (PET-MAD or PET-OMat) where that lies near the starting structure, and from the starting structure too where the guess goes far. A few collinear magnetic orders are tried wherever a moment survives, and the relaxation keeps the starting symmetry unless such an order lowers it. All this is at 0 K, for perfectly ordered crystals, without zero-point energy, spin–orbit coupling or a Hubbard U. D4 adds an attraction between pairs of atoms, whose strength goes by their elements, their numbers of neighbours and their estimated charges, and a term for triples. For many elements the pairs' strength can change abruptly with the number of neighbours, which put steps of up to 40 meV per atom in the energies of their measured crystals as we scaled the cells. Such steps turned up with Be, Na, Mg, K, Ca, Cr, Mn, Fe, Co, Ni, Rb, Sr, Tc, Ru, Pd, In, Sn, Cs, Ba, Eu, Re, Os, Tl and Pb, though seldom with some of them. Smaller ones, of up to about 7 meV per atom, also turned up with some of the other elements, most often Mo and W."}, "notes": ["The dispersion term of r²SCAN+D4 can change abruptly with an atom's number of neighbours. As we scaled measured crystals' cells, this put steps of up to 25 meV per atom in the energies of some with Ca, and of up to 5 meV per atom in the energies of some with Cs. We didn't check this crystal or its elements' references for such a step. One could make its cell and energy wrong."], "values": {"volume_Å3_per_atom": 31.35, "density_g_per_cm3": 2.96, "formation_energy_eV_per_atom": -2.662, "band_gap_eV": 6.14, "least_direct_gap_eV": 6.36, "magnetic_order": "none"}, "structure": {"cell": {"a": 5.392}, "sites": [["Cs", "1a", 0, 0, 0], ["Ca", "1b", 0.5, 0.5, 0.5], ["Cl", "3c", 0, 0.5, 0.5]], "relaxed_in": "r²SCAN+D4", "starting_structure": "the ideal cubic perovskite, at the Materials Project's calculated volume", "before_relaxation": {"space_group": "Pm-3m", "cell": {"a": 5.418}, "sites": [["Cs", "1a", 0, 0, 0], ["Ca", "1b", 0.5, 0.5, 0.5], ["Cl", "3c", 0, 0.5, 0.5]]}}, "notes_on_the_results": {"notes": ["Relaxed CsCaCl₃: space group Pm-3m, 5 atoms in the primitive cell, 31.35 Å³ per atom, 2.96 g/cm³", "Neighbours: Cs has 12 Cl at 3.81 Å [CsCl₁₂ cuboctahedron]. Ca has 6 Cl at 2.70 Å [CaCl₆ octahedron]. Cl has 2 Ca at 2.70 Å (180° apart) and 4 Cs at 3.81 Å.", "Formation energy: −2.662 eV per atom, from bcc Cs (space group Im-3m), fcc Ca (space group Fm-3m) and Cl₂ molecules.", "Magnetism: no moments survive from a start with parallel spins.", "Band gap (r²SCAN+D4): 6.14 eV, indirect, from R to Γ. The least direct gap is 6.36 eV, at Γ."]}, "run_times": {"this_calculation": ["The learned potential PET-MAD, first guess at the structure, which DFT may not use (5 atoms): 10 s on 4 vCPUs (AMD EPYC).", "r²SCAN+D4 single point, 2 runs (5 atoms): 4 s (54 k-points, spin-polarised) and 4 s (256 k-points) on 4 vCPUs (AMD EPYC).", "r²SCAN+D4 relaxation (5 atoms, 54 k-points, 4 steps): 8 s on 4 vCPUs (Intel Xeon).", "r²SCAN+D4 single point with band energies, 2 runs (5 atoms, 54 k-points): 4 s (bands at 10 k-points) and 7 s (bands at 36 k-points) on 4 vCPUs (AMD EPYC).", "Together these used 2.5 vCPU-minutes."]}}